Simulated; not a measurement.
{"formula": "Y3RuSe", "space_group": "P2_1/m", "property": "a calculation that gave no result", "of": {"calculation": "the spins' linear response", "settings": {"transition": "Néel", "functional": "r2SCAN"}}, "method": {"name": "the spins' linear response, for the crystal as relaxed in r²SCAN+rVV10", "program": "dft"}, "caution": "The crystal's structure or ground state is in some doubt; see the notes after the results.", "structure": {"cell": {"a": 8.272, "b": 3.712, "c": 8.68, "beta": 103.09}, "sites": [["Y", "2e", -0.0022, 0.25, 0.1791], ["Y", "2e", 0.6176, 0.25, 0.8975], ["Y", "2e", 0.6972, 0.25, 0.3994], ["Ru", "2e", 0.2624, 0.25, 0.8429], ["Se", "2e", 0.3371, 0.25, 0.3514]], "relaxed_in": "r²SCAN+rVV10", "starting_structure": "a calculated one from the Alexandria database"}, "ground_state": {"method": "r²SCAN+rVV10", "program": "dft", "energy_above_hull_meV_per_atom": 107, "magnetic_order": "antiferromagnetic"}, "notes_on_the_results": {"notes": ["The calculation in r²SCAN gave no ordering temperature. The response couldn't be completed, as happens where a moment dies on the finer mesh or the state is unstable, so there are no values.", "The remaining notes are on the crystal's structure and ground state.", "Only some starts reach its moments, and DFT often gives such a metal moments that the real one lacks, so this one's may not be real."]}, "run_times": {"this_calculation": ["r²SCAN single point (10 atoms, 60 k-points, spin-polarised, light settings): 59 s on 4 vCPUs (Intel Xeon).", "r²SCAN single point with exchange couplings, stopped by an error (10 atoms, 378 k-points, spin-polarised): 8.0 min on 32 vCPUs (Intel Xeon).", "Together these used 4.3 vCPU-hours."]}}